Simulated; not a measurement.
{"formula": "Cr2Co21B6", "space_group": "Fm-3m", "property": "magnetic ground state among collinear orders", "method": {"name": "r²SCAN", "program": "dft", "known_error": "On metals of V to Ni other than oxides and halides in our tests, it told rightly whether a magnet has a net moment or is an antiferromagnet in 82 of 96, made strong magnets' net moments 14% too large on average, and gave moments to 13 of 22 that have no magnetic order. Its competing phases and elements may have used one too. Put on one zero, their energies agreed within 0.13 meV per atom in nine of ten, but about one magnetic run in fifty ended in another state."}, "notes": ["The moments are spins alone, and a site's is that within a sphere whose radius is about 0.4 of its atom's shortest bond.", "A label such as Co1 counts that element's sites, in the structure's order.", "Moments that are too large can reverse the polarisation's sign, as they do in iron.", "r²SCAN puts the magnetic metals Cr, Fe and Co too low in energy beside many of their compounds, so one that has been made can seem unstable, most of all where that element is among its competing phases.", "In our tests r²SCAN made most magnetic metals' net moments too large, a few by over half. A weak moment can be several times too large, and even a large one may not be real."], "caution": "Some of these results are doubtful; see the notes after them.", "values": {"magnetic_order": "ferrimagnetic", "kind_of_order_is_decided_in_this_method": true, "net_moment_μB_per_formula_unit": 23.67, "magnetisation_T": 0.98, "site_moments_μB": {"Cr": -2.5, "Co1": 2.05, "Co2": 1.08, "Co3": 1.67, "B": -0.08}, "spin_polarisation_at_fermi_level_percent": -55, "list_of_orders": [{"order": "the ground state's order (spins opposed in none of the Co3–Co3 pairs at 2.31 Å, all of the Co2–Cr pairs at 2.34 Å, none of the Co1–Co3 pairs at 2.51 Å and none of the Co2–Co3 pairs at 2.55 Å)", "energy_meV_per_magnetic_atom": -4.8}, {"order": "spins opposed in none of the Co3–Co3 pairs at 2.31 Å, half of the Co2–Cr pairs at 2.34 Å, none of the Co1–Co3 pairs at 2.51 Å and none of the Co2–Co3 pairs at 2.55 Å", "energy_meV_per_magnetic_atom": -4.4}, {"order": "parallel spins (1.7 μB on Cr)", "energy_meV_per_magnetic_atom": 0}, {"order": "spins opposed in all of the Co3–Co3 pairs at 2.31 Å, all of the Co2–Cr pairs at 2.34 Å, half of the Co1–Co3 pairs at 2.51 Å and half of the Co2–Co3 pairs at 2.55 Å", "energy_meV_per_magnetic_atom": 96}]}, "structure": {"cell": {"a": 10.391}, "sites": [["Cr", "8c", 0.25, 0.25, 0.25], ["Co", "4a", 0, 0, 0], ["Co", "32f", 0.3811, 0.3811, 0.3811], ["Co", "48h", 0, 0.1705, 0.1705], ["B", "24e", 0.2758, 0, 0]], "relaxed_in": "r²SCAN", "starting_structure": "a calculated one from the Materials Project"}, "ground_state": {"method": "r²SCAN", "program": "dft", "energy_above_hull_meV_per_atom": 60}, "notes_on_the_results": {"notes": ["By their coarse meshes of k-points, the list's energies can be several meV off.", "The polarisation is averaged over about 0.1 eV, and is negative since it favours the minority spin.", "Spins are parallel out to 2.34 Å, and opposed in all of the Co2–Cr pairs at 2.36 Å and in none of the Co2–Co2 pairs at 2.47 Å.", "This is the lowest state found from 89 collinear starts. The list's distances and energies, per Cr or Co atom, are from rougher runs with fewer k-points, on the structure relaxed from parallel spins. With the two compared states relaxed and with the full k-points, this state lies 6.7 meV per Cr or Co atom below parallel spins. The list leaves out further states, from +2.9 up."]}}